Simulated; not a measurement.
{"property": "binding energies and charge levels of a defect pair", "host": "germanium", "formula": "Ge", "space_group": "Fd-3m", "defect": "Bi on a site of Ge next to a vacancy of Ge", "symbol": "Bi_Ge–v_Ge", "method": "The defects' values and the gaps are calculated by DFT, and not measured. The main ones are the hybrid HSE06's, with r²SCAN's beside them where those were obtained. The program is the DFT code, a plane-wave PAW code, at 420 eV, with one mean-value k-point in each supercell. In every functional the cell is held at r²SCAN's lattice, and the host's sites and the distances between them are r²SCAN's. At each charge r²SCAN relaxed many starts in the small cell (sites, bonds made or broken, spins and random moves), and the best of those in the main cell. HSE06 then relaxed the best few at the charges that might be stable, with further starts where a carrier might settle on one atom. In the main cell the lowest states' energies add r²SCAN's change from that k-point to a 2×2×2 mesh. Charged cells have Kumagai and Oba's correction (Phys. Rev. B 89, 195205), by our own code, with the static permittivity. Band edges are the perfect crystal's in the same functional, a hybrid's from a coarse mesh plus r²SCAN's change to a fine one, and they aren't shifted to the measured gap. As a check of the size, r²SCAN's lowest structures were relaxed again in the large cell. There is no spin–orbit coupling, dispersion term or vibrational energy. Each run's spin is collinear and fixed. Open shells with no net spin were tried only on dangling bonds in a covalent crystal, or where some moments had turned over by themselves. Holes on separate anions were mostly tried only with parallel spins, so their net spin is undecided.", "known_error": "Against 60 measured levels of pairs, most of them in Si and none a deep one in an oxide, this method's HSE06 missed by 0.09 eV on average and by at most 0.42, so close levels or spins may be in the wrong order, and 14 of the 60 came out metastable or at or beyond a band's edge. Against 18 measured binding energies HSE06 missed by 0.21 eV on average and by at most 0.74, nearly always binding too strongly. Other functionals' values weren't checked against measurements. Levels in wide-gap oxides and nitrides are probably less sure, since they move with the share of exact exchange. The large cell moved about 95% of r²SCAN's levels and bindings by 0.09 eV or less, though it tends to move a layered host's further. Searching 61 defects again, with three times the random moves, found a lower state in HSE06 for 5 of them, by 0.2 to 0.5 eV, and at 7 of 183 stable charges.", "definitions": "The two parts are nearest neighbours of their kinds of site, and an interstitial lies beside its partner or on an atom beside it. A binding energy is the separate parts' energy less the pair's, so it's positive where they attract. At a fixed charge the parts share it in the cheapest way that their counted states allow, which may leave a hole (h⁺) or an electron (e⁻) to the crystal. At a given Fermi level each has its own stable charge, and electrons come and go at that level. A neutral defect is the lowest of its neutral state and its charged ones with their carriers given to the crystal, at the band's edge or self-trapped. Each charge has the lowest sites, shape and spin that were found for it, so a level may join states on unlike sites. Levels are thermodynamic. Stable charges, structures and unlabelled values are HSE06's. A level at or just beyond an edge is of a localised state, and may lie inside the real gap, above all where HSE06's is too narrow. Another functional's values are for the same charges, from its own valence band, and may lie outside its own gap. They're left out where no such state was obtained in it, or its lowest isn't counted. A state isn't counted if a carrier has over 30% of its weight spread on the far half of the atoms, so shallow, hydrogen-like levels are missing, and such a donor or acceptor shows as charged across the gap. Nor is one in which the host breaks down at an extreme charge, by joining its anions with more holes than the parts bring or by further atoms leaving their sites, though most that have a milder charge's shape do count, as do most pairs with v_O at +2. Such states weren't searched in full. A state's energy is its cell's less the perfect cell's, with its electrons exchanged at the valence band's top and no reservoir for its atoms. Its nearest atoms are in Å from its middle. An atom's moment is the spin in its share of the cell, which can be a neighbour's dangling bond's. A small v is a vacancy.", "notes_with_values_in_HSE06_unless_they_name_another_method": ["Some of these results are doubtful; see the notes after them."], "band_gap_eV": {"HSE06": 0.75, "r2SCAN": 0.35}, "binding_energies": {"at_fixed_charge": [{"reaction": "Bi_Ge(+1) + v_Ge(-1) → Bi_Ge–v_Ge(0)", "binding_eV": {"HSE06": 1.48}}, {"reaction": "Bi_Ge(+1) + v_Ge(-2) → Bi_Ge–v_Ge(-1)", "binding_eV": {"HSE06": 1.62, "r2SCAN": 1.65, "r2SCAN_in_the_large_cell": 1.63}}, {"reaction": "Bi_Ge(+1) + v_Ge(-3) → Bi_Ge–v_Ge(-2)", "binding_eV": {"HSE06": 1.84, "r2SCAN": 1.86, "r2SCAN_in_the_large_cell": 1.83}}, {"reaction": "Bi_Ge(+1) + v_Ge(-4) → Bi_Ge–v_Ge(-3)", "binding_eV": {"HSE06": 1.99}}], "by_fermi_level_in_HSE06": [{"fermi_level": "the valence band's top", "reaction": "Bi_Ge(+1) + v_Ge(0) + e⁻ → Bi_Ge–v_Ge(0)", "binding_eV": {"HSE06": 1.31}}, {"fermi_level": "mid-gap", "reaction": "Bi_Ge(+1) + v_Ge(-2) + e⁻ → Bi_Ge–v_Ge(-2)", "binding_eV": {"HSE06": 1.63}}, {"fermi_level": "the conduction band's bottom", "reaction": "Bi_Ge(+1) + v_Ge(-4) → Bi_Ge–v_Ge(-3)", "binding_eV": {"HSE06": 1.99}}], "between_neutral_defects_in_HSE06": {"binding_eV": {"HSE06": 2.06}, "with_their_carriers_in_the_crystal": ["Bi_Ge(+1)"]}}, "stable_charges_in_HSE06": [0, -1, -2, -3], "charge_transition_levels": [{"transition": "(0/-1)", "above_valence_band_eV": {"HSE06": 0.19}, "below_conduction_band_in_HSE06_eV": 0.55}, {"transition": "(-1/-2)", "above_valence_band_eV": {"HSE06": 0.36, "r2SCAN": 0.24, "r2SCAN_in_the_large_cell": 0.19}, "below_conduction_band_in_HSE06_eV": 0.39}, {"transition": "(-2/-3)", "above_valence_band_eV": {"HSE06": 0.57}, "below_conduction_band_in_HSE06_eV": 0.18}], "parts_alone": {"Bi_Ge": {"stable_charges_in_HSE06": [1], "charge_transition_levels": []}, "v_Ge": {"stable_charges_in_HSE06": [0, -1, -2, -3, -4], "charge_transition_levels": [{"transition": "(0/-1)", "above_valence_band_eV": {"HSE06": 0.17, "r2SCAN": 0.11, "r2SCAN_in_the_large_cell": 0.1}, "below_conduction_band_in_HSE06_eV": 0.58}, {"transition": "(-1/-2)", "above_valence_band_eV": {"HSE06": 0.33, "r2SCAN": 0.24, "r2SCAN_in_the_large_cell": 0.24}, "below_conduction_band_in_HSE06_eV": 0.42}, {"transition": "(-2/-3)", "above_valence_band_eV": {"HSE06": 0.58, "r2SCAN": 0.46, "r2SCAN_in_the_large_cell": 0.39}, "below_conduction_band_in_HSE06_eV": 0.17}, {"transition": "(-3/-4)", "above_valence_band_eV": {"HSE06": 0.71, "r2SCAN": 0.59, "r2SCAN_in_the_large_cell": 0.55}, "below_conduction_band_in_HSE06_eV": 0.04}], "levels_at_or_just_beyond_an_edge_in_HSE06": [{"transition": "(+1/0)", "above_valence_band_eV": {"HSE06": -0.02, "r2SCAN": -0.18, "r2SCAN_in_the_large_cell": -0.07}, "below_conduction_band_in_HSE06_eV": 0.77}]}}, "states": [{"method": "HSE06", "charge": 3, "stable_for_fermi_levels_eV": null, "net_spin_μB": 0, "structure": "One Bi lies 0.70 Å from a 4-fold site of Ge, with 5 Ge at 2.78 to 3.38 Å. A 4-fold site of Ge is empty, 1.76 Å from the Bi.", "energy_eV": {"HSE06": -3805.048}, "of_which_Kumagai_Oba_correction_eV": 0.352}, {"method": "HSE06", "charge": 2, "stable_for_fermi_levels_eV": null, "net_spin_μB": 1, "structure": "One Bi lies 0.80 Å from a 4-fold site of Ge, with 6 Ge at 2.80 to 3.32 Å. A 4-fold site of Ge is empty, 1.65 Å from the Bi. Its largest moments, in μB, are 0.40 on Ge and 0.10 on Ge.", "energy_eV": {"HSE06": -3805.548}, "of_which_Kumagai_Oba_correction_eV": 0.117}, {"method": "HSE06, with r²SCAN's change to the finer mesh in its energy", "charge": 1, "stable_for_fermi_levels_eV": null, "net_spin_μB": 0, "structure": "One Bi lies 0.67 Å from a 4-fold site of Ge, with 6 Ge at 2.78 to 3.35 Å. A 4-fold site of Ge is empty, 1.78 Å from the Bi.", "energy_eV": {"HSE06": -3805.771}, "of_which_Kumagai_Oba_correction_eV": 0.004}, {"method": "HSE06, with r²SCAN's change to the finer mesh in its energy", "charge": 0, "stable_for_fermi_levels_eV": [0.01, 0.19], "net_spin_μB": 1, "structure": "One Bi lies 0.66 Å from a 4-fold site of Ge, with 6 Ge at 2.77 to 3.35 Å. A 4-fold site of Ge is empty, 1.79 Å from the Bi. Its largest moments, in μB, are 0.20 on Ge and 0.20 on Ge.", "energy_eV": {"HSE06": -3805.763}, "of_which_Kumagai_Oba_correction_eV": 0, "nearest_atoms": ["Bi -0.52 -0.52 0.52", "Ge -0.74 1.84 -1.78", "Ge 1.84 -0.74 -1.78", "Ge 1.84 1.85 0.75", "Ge 0.53 -2.34 2.33", "Ge -2.34 0.53 2.32", "Ge -2.34 -2.34 -0.54"]}, {"method": "HSE06, with r²SCAN's change to the finer mesh in its energy", "charge": -1, "stable_for_fermi_levels_eV": [0.19, 0.36], "net_spin_μB": 2, "structure": "One Bi lies 0.67 Å from a 4-fold site of Ge, with 6 Ge at 2.77 to 3.27 Å. A 4-fold site of Ge is empty, 1.78 Å from the Bi. Its largest moments, in μB, are 0.23 on Ge, 0.23 on Ge and 0.23 on Ge.", "energy_eV": {"HSE06": -3805.568}, "of_which_Kumagai_Oba_correction_eV": 0.098, "nearest_atoms": ["Bi -0.51 -0.51 0.52", "Ge -0.74 1.79 -1.79", "Ge 1.79 -0.74 -1.79", "Ge 1.79 1.79 0.74", "Ge 0.54 -2.33 2.33", "Ge -2.33 0.54 2.33", "Ge -2.33 -2.33 -0.54"], "next_state_found": {"method": "HSE06, with r²SCAN's change to the finer mesh in its energy", "higher_by_eV": {"HSE06": 0.02}, "net_spin_μB": 0, "structure": "One Bi lies 0.67 Å from a 4-fold site of Ge, with 6 Ge at 2.77 to 3.33 Å. A 4-fold site of Ge is empty, 1.79 Å from the Bi."}}, {"method": "HSE06, with r²SCAN's change to the finer mesh in its energy", "charge": -2, "stable_for_fermi_levels_eV": [0.36, 0.57], "net_spin_μB": 1, "structure": "One Bi lies 0.58 Å from a 4-fold site of Ge, with 6 Ge at 2.74 to 3.31 Å. A 4-fold site of Ge is empty, 1.88 Å from the Bi. Its largest moments, in μB, are 0.18 on Ge and 0.15 on Ge.", "energy_eV": {"HSE06": -3805.209}, "of_which_Kumagai_Oba_correction_eV": 0.307, "nearest_atoms": ["Bi 0.54 -0.55 -0.54", "Ge -1.73 -0.63 1.73", "Ge -1.75 1.83 -0.64", "Ge 0.65 1.84 1.75", "Ge 2.32 -2.32 0.56", "Ge -0.57 -2.32 -2.32", "Ge 2.31 0.56 -2.32"], "next_state_found": {"method": "HSE06, with r²SCAN's change to the finer mesh in its energy", "higher_by_eV": {"HSE06": 0.02}, "net_spin_μB": 1, "structure": "One Bi lies 0.74 Å from a 4-fold site of Ge, with 6 Ge at 2.78 to 3.24 Å. A 4-fold site of Ge is empty, 1.72 Å from the Bi. Its largest moments, in μB, are 0.25 on Ge."}}, {"method": "HSE06, with r²SCAN's change to the finer mesh in its energy", "charge": -3, "stable_for_fermi_levels_eV": [0.57, 0.75], "net_spin_μB": 0, "structure": "One Bi lies 0.65 Å from a 4-fold site of Ge, with 6 Ge at 2.75 to 3.21 Å. A 4-fold site of Ge is empty, 1.81 Å from the Bi.", "energy_eV": {"HSE06": -3804.644}, "of_which_Kumagai_Oba_correction_eV": 0.632, "nearest_atoms": ["Bi 0.52 -0.53 -0.52", "Ge -1.71 -0.65 1.71", "Ge -1.75 1.72 -0.68", "Ge 0.68 1.72 1.76", "Ge -0.55 -2.31 -2.33", "Ge 2.33 -2.31 0.55", "Ge 2.32 0.55 -2.32"], "next_state_found": {"method": "HSE06, with r²SCAN's change to the finer mesh in its energy", "higher_by_eV": {"HSE06": 0.07}, "net_spin_μB": 0, "structure": "One Bi lies between the sites, with 6 Ge at 2.92 to 2.93 Å. A 4-fold site of Ge is empty, 1.24 Å from the Bi. A 4-fold site of Ge is empty, 1.22 Å from the Bi. The two empty sites are 2.46 Å apart."}}], "search": {"charges_tried": [-5, -4, -3, -2, -1, 0, 1, 2, 3], "r2SCAN_relaxations_in_the_small_cell": 423, "r2SCAN_relaxations_in_the_main_cell": 59, "HSE06_relaxations": 18}, "host_crystal": {"lattice": "relaxed in r²SCAN", "primitive_cell_Å": ["0.0000 2.8377 -2.8377", "-2.8373 -2.8377 0.0000", "0.0000 2.8377 2.8377"], "atoms_Å": ["Ge -2.1280 0.7094 -2.1283", "Ge -0.7093 2.1283 2.1283"], "static_permittivity_in_r2SCAN_xx_yy_zz": [17.6, 17.6, 17.6], "supercells": {"small": {"atoms": 64, "nearest_image_Å": 11.3}, "main": {"atoms": 216, "nearest_image_Å": 17.0, "matrix": [[3, 6, 3], [3, 0, 3], [3, 0, -3]], "k_point": [0.23, -0.23, -0.25]}, "large": {"atoms": 440, "nearest_image_Å": 23.7}}}, "notes_on_the_results": {"notes_with_values_in_HSE06_unless_they_name_another_method": ["Bi_Ge–v_Ge(-1) has another spin within 0.1 eV, so its spin is undecided.", "v_Ge(0) has another spin within 0.1 eV, so its spin is undecided.", "v_Ge(-1) has another spin within 0.1 eV, so its spin is undecided.", "v_Ge(-2) has another spin within 0.1 eV, so its spin is undecided."]}, "run_times": ["search of many r²SCAN relaxations, four at a time, in the small cell, 14 runs (63 to 64 atoms): 839 to 2,724 s each on 16 vCPUs (AMD EPYC).", "r²SCAN relaxation, in the main cell: 79 s on 32 vCPUs (AMD EPYC).", "r²SCAN relaxation, in the main cell, 62 runs: 6 to 17 s each on one H100.", "HSE06 band edges, in the primitive cell (2 atoms): 10 s on 32 vCPUs (AMD EPYC).", "r²SCAN band edges, in the primitive cell, 2 runs (2 atoms): 6 to 20 s each on 32 vCPUs (AMD EPYC).", "HSE06 relaxation, in the main cell, 19 runs: 16 to 124 s each on one H100.", "r²SCAN single point, in the main cell on 2×2×2 k-points: 239 s on 32 vCPUs (AMD EPYC).", "r²SCAN single point, in the main cell on 2×2×2 k-points, 28 runs: 11 to 22 s each on one H100.", "r²SCAN single point, in the main cell, 12 runs: 5 to 8 s each on one H100.", "r²SCAN relaxation, in the large cell, 6 runs: 14 to 44 s each on one H100."]}